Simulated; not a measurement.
{"fragment": "cyclo[CCH2CH2CHCHCH2CH2CH]", "formula": "C8H11", "face": "θ-CuAl₂(101)", "about": "Part of a network of reactions for the thermal atomic layer deposition of CuAl2 on itself. The slab was cut from the crystal at rev-vdW-DF2's lattice (a = 6.044, c = 4.870 Å), and is 6.3 Å thick, with its lowest 42% of atoms held and Al and Cu outermost. In rev-vdW-DF2 its surface energy is 20% above that of the lowest face that was tried, (001), at chemical potentials midway between those of the film's equilibria with its two neighbouring solids. In rev-vdW-DF2's tests of this slab with Cl, CO and an adatom, a finer k-mesh than the energies' moved an energy of adsorption by up to 0.03 eV (2.5%), a wider cell (where the site was the same) by 0.01 eV (1.1%), and more held layers by 0.11 eV (10.4%), where the percentages are of those energies' mean size. By rev-vdW-DF2's static energies this ending would take up more Al even at the film's Al-poor limit, so a lone fragment here binds to a face that would probably be partly covered. The film is taken to be this form of the crystal, though it may grow in another, or be amorphous.", "method": "Plane-wave PAW DFT. rev-vdW-DF2 made the structures and vibrations, from starts that learned potentials proposed, and r²SCAN+rVV10, optB88-vdW and RPBE are single points on those structures. optB88-vdW is close kin to rev-vdW-DF2, so their agreement shows little, and RPBE has no dispersion, so it binds large fragments too weakly. A star marks what is adsorbed. Each fragment is alone in its cell on a clean face, where a film that grows is crowded and rough. Energies are electronic, with no zero-point energy unless they say so. The slab is Al48Cu24, with its lowest 30 atoms held, in a cell of 1.41 nm² by 25 Å, with a dipole correction. Its k-mesh is 2×2 shifted for structures and 3×3 shifted for energies, which are extrapolated from a Gaussian smearing of 0.2 eV. Each energy had a search for lower electronic states. rev-vdW-DF2's also tested for a magnet, and the other methods have spin only where it found one. Free molecules and solids were relaxed in rev-vdW-DF2 too, in cells and meshes of their own, and each method has one cutoff for them and the slab. Atoms count as bonded within 1.22 times the sum of their covalent radii plus 0.1 Å, and hollows of different stacking aren't told apart. Wavenumbers are with the slab held still, so by the reduced mass the stretch of a bond to one of its atoms is too low, by up to about half where that atom is much the lighter.", "search": "The learned potential PET-MAD relaxed 112 starts, which were made by docking it at random sites. It then tried 96 changes to the lowest. Another learned potential relaxed 144 more starts. DFT relaxed 5 of the proposed structures.", "known_errors": ["Against 9 binding energies of H, O and small molecules on Ru, Rh and Ir, derived from measurements, the mean absolute error was 0.33 eV (29% of the mean size) in rev-vdW-DF2, 0.49 (43%) in r²SCAN+rVV10, 0.33 (29%) in optB88-vdW and 0.29 (25%) in RPBE. In rev-vdW-DF2, all of them were too strong. RPBE's error is mostly that of NH₃ and two alkanes, which it binds too weakly or not at all. In rev-vdW-DF2, 7 differences between them of over 0.2 eV (0.61 on average) were 25% off, and 100% had the right sign. So rev-vdW-DF2 missed our pass mark (0.2 eV and 25%, with differences under 50% off and 85% right in sign). Trends between faces are barely tested. No measured case had a halogen, a precursor or a large ligand, or was on Mo or a compound.", "A random 75 early fragments were searched again, about three times as hard and from another seed. In rev-vdW-DF2 that found a state over 0.1 eV lower (3% of a mean formation energy) in 6 of them, by at most 0.8 eV. The larger ones among them had had about 50 to 65 starts on PET-MAD, where later ones have 112."], "first_starts_that_became_something_else_on_PET-MAD": {"[CH]1[CH2][CH2][CH]2[CH][CH2][CH2][C]12*": 5, "[CH]1[CH2][CH2][CH][CH]2[CH2][CH2][C]12*": 4}, "formation_energy_eV": {"reaction": "8 CH4(g) → cyclo[CCH2CH2CHCHCH2CH2CH]* + 10.5 H2(g)", "rev-vdW-DF2": 7.67, "r²SCAN+rVV10": 8.54, "optB88-vdW": 7.54, "RPBE": 9.75, "range": "2.21 eV, 26% of their mean size (1.00 eV without RPBE)", "signs": "agree"}, "in_rev-vdW-DF2": {"bonded": "C to 1 Al and 1 Cu; C to 1 Cu", "bonds_to_the_slab_Å": {"C1–Al(s)": [2.0], "C1–Cu(s)": [2.22], "C2–Cu(s)": [2.38]}, "own_bonds_Å": {"C1–C2": 1.38, "C2–C4": 1.51, "C4–C7": 1.55, "C7–C10": 1.5, "C10–C12": 1.34, "C12–C14": 1.51, "C1–C17": 1.51, "C14–C17": 1.55}, "bader_charge_e": -0.72, "bader_charges_e": {"C1": -0.71, "C2": -0.09, "C4": 0.04, "C7": 0.06, "C10": -0.04, "C12": -0.04, "C14": 0.04, "C17": 0.04}, "work_function_eV": {"clean": 4.6, "with_it": 4.23}, "d_band_centre_of_the_bonded_atoms_when_clean_eV": -3.3, "largest_move_of_a_slab_atom_Å": 0.15, "wavenumbers_cm-1": "35 45 62 69 120 153 199 232 277 319 342 390 482 530 634 675 718 761 813 827 856 865 908 962 981 988 1011 1070 1074 1143 1171 1176 1207 1254 1284 1301 1322 1326 1341 1385 1408 1412 1431 1469 1499 1663 2886 2899 2903 2924 2944 2955 2960 2966 3009 3032 3053", "poses_and_their_eV_above_it_on_the_structures_mesh": [["C to 1 Al and 1 Cu; C to 1 Cu", 0.0], ["C to 1 Al and 1 Cu", 0.03], ["C to 1 Al and 1 Cu", 0.07], ["C to 1 Al and 1 Cu; C to 1 Al (×2)", 0.41]], "structure_Å": "C1 0.00 0.00 1.48; C2 -0.55 -1.21 1.84; H3 -1.45 -1.53 1.29; C4 -0.22 -2.10 3.01; H5 -1.12 -2.73 3.20; H6 0.57 -2.82 2.73; C7 0.18 -1.40 4.33; H8 1.22 -1.06 4.28; H9 0.14 -2.15 5.13; C10 -0.73 -0.25 4.69; H11 -1.58 -0.49 5.33; C12 -0.62 1.02 4.27; H13 -1.37 1.73 4.63; C14 0.42 1.62 3.36; H15 1.23 2.07 3.96; H16 -0.05 2.47 2.83; C17 1.06 0.70 2.30; H18 1.68 1.35 1.65; H19 1.77 -0.02 2.75; Cu(s) 0.67 -1.29 -0.20; Al(s) -0.82 0.97 -0.06"}, "run_times": ["a search for a fragment's poses with the learned potential PET-MAD (91 atoms): 567 s on 16 vCPUs (AMD EPYC).", "relaxations with a learned potential, and not DFT (91 atoms): 24 s on one shared H100.", "rev-vdW-DF2 relaxation of a slab, 6 runs (72 to 91 atoms): 53 to 423 s each on 16 vCPUs (AMD EPYC, Intel Xeon).", "rev-vdW-DF2 single point on a slab, with a search for lower electronic states, 4 runs (72 to 91 atoms): 18 to 295 s each on 16 vCPUs (AMD EPYC, Intel Xeon).", "r²SCAN+rVV10 single point on a slab, with a search for lower electronic states, 2 runs (72 to 91 atoms): 177 to 322 s each on 16 vCPUs (AMD EPYC, Intel Xeon).", "optB88-vdW single point on a slab, with a search for lower electronic states, 2 runs (72 to 91 atoms): 32 to 38 s each on 16 vCPUs (AMD EPYC, Intel Xeon).", "RPBE single point on a slab, with a search for lower electronic states, 2 runs (72 to 91 atoms): 27 to 55 s each on 16 vCPUs (AMD EPYC).", "rev-vdW-DF2 force constants of an adsorbate by finite differences in the DFT code, 4 runs (91 atoms): 604 to 1,084 s each on 16 vCPUs (Intel Xeon)."]}